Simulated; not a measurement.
{"formula": "CoRu2Ir3", "space_group": "P2_1/m", "property": "plasma frequency and Fermi velocity", "method": {"name": "r²SCAN", "program": "The DFT code and BoltzTraP2 26.3.1", "known_error": "In our tests on 28 metals, its plasma frequencies missed the measured ones by 13% in the median and were mostly too high, most of all in the magnets Fe and FeSn, at 1.7 and 2.6 times the measured."}, "notes": ["These are the figures of the magnetic order that is given, and can change much with that order.", "The remaining notes are on the crystal's structure and ground state.", "r²SCAN puts the magnetic metals Cr, Fe and Co too low in energy beside many of their compounds, so one that has been made can seem unstable, most of all where that element is among its competing phases.", "r²SCAN can give a metal moments that are too large, or that the real one lacks, and can choose the wrong order."], "caution": "Some of these results are doubtful; see the notes after them.", "structure": {"cell": {"a": 5.351, "b": 3.765, "c": 8.023, "beta": 90.23}, "sites": [["Co", "2e", 0.1261, 0.25, 0.2519], ["Ru", "2e", 0.1203, 0.25, 0.5834], ["Ru", "2e", 0.6244, 0.25, 0.9203], ["Ir", "2e", 0.1211, 0.25, 0.9139], ["Ir", "2e", 0.6241, 0.25, 0.2483], ["Ir", "2e", 0.6314, 0.25, 0.5831]], "relaxed_in": "r²SCAN", "starting_structure": "a calculated one from the Alexandria database"}, "values": {"plasma_frequency_eV": null, "rms_fermi_velocity_1e5_m_per_s": null, "resistivity_times_mean_free_path_1e-16_ohm_m2": null}, "ground_state": {"method": "r²SCAN", "program": "dft", "energy_above_hull_meV_per_atom": 68, "magnetic_order": "antiferromagnetic"}, "notes_on_the_results": {"notes": ["The sums over the Fermi surface are at 300 K, without spin–orbit coupling. The plasma frequency is Drude's, unscreened. All electrons are taken to have one mean free path λ, which isn't calculated. Correlations that make electrons heavier are left out. The figures below failed a check, so they are only a guide, and aren't given as values.", "The plasma frequency is 4.11 eV along b, 3.94 at 19° from a and 3.50 at 19° from the normal to the ab plane, with a root mean square of 3.86. The root-mean-square velocity is 3.13 × 10⁵ m/s. On their own k-mesh, these sums have 0.78 states per eV and atom at the Fermi level.", "The resistivity times λ is 9.79 × 10⁻¹⁶ Ω m² along b, 11.2 at 24° from a and 13.1 at 10° from [101], with a harmonic mean of 11.2.", "These figures aren't quite converged: between the two densest k-meshes that were used, the lowest, the middle and the highest plasma frequency differ by 0.14, 0.13 and 0.11 eV, and their root mean square by 3%.", "These figures fail our check of the slopes at some points, where the interpolated ones are about 9% too shallow."]}, "run_times": {"this_property": ["r²SCAN single point with band energies, 71 runs (24 atoms, 280 k-points, spin-polarised): from 54 s (bands at 65 k-points) to 7.7 min (bands at 252 k-points) on 16 vCPUs, summing to 2.8 h.", "BoltzTraP2, band interpolation and Boltzmann transport, 4 runs (24 atoms): from 5 s (36 bands, 65 irreducible k-points) to 18 s (38 bands, 1,273 irreducible k-points) on 4 vCPUs, summing to 38 s.", "BoltzTraP2, band interpolation and Boltzmann transport, 2 runs (24 atoms, 38 bands): 63 s (3,396 irreducible k-points) and 5.3 min (9,555 irreducible k-points) on 32 vCPUs (AMD EPYC).", "Together these used 49 vCPU-hours."]}}